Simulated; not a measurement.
{"formula": "MgHfIrPt", "space_group": "I-4m2", "property": "orbital make-up of the electronic states", "method": {"name": "r²SCAN, with Löwdin's projections of the states", "program": "our DFT code", "known_error": "In our tests on 61 crystals, our DFT code and VASP agreed within 0.05 eV on a centre and 1 point on a share nine times in ten, but another choice of orbitals often changes a share by 10 to 60% of itself, and typically moves a centre by 0.1 eV, or by 0.3 for an early metal's d and 0.7 for a metal's p."}, "notes": ["Our DFT code projects the states on free atoms' orbitals, made orthogonal by Löwdin's method, and our own script averages over energy, so counts and shares are approximate.", "A shell's centre is the mean energy of the middle 80% of its filled states, over all its element's atoms, and its marks are the means around their 10% and 90% points. Its count includes its share of the bonds, so a formally empty shell has one too.", "Energies are from the Fermi level, and states are counted down to −12 eV, or −17 for Hf 5d. A shell may have gaps between its marks, so its centre is a mean and needn't be a level. Weight in a distant band can pull a mark far out, and the centre too.", "Densities of states are of both spins, and are converged to about 5%, except beside narrow peaks and in dips. Those at the Fermi level are averaged over about 0.1 eV, so beside a steep edge they take in its tail.", "The rest of the states lies in shells that aren't named, such as most elements' outer s, or in no orbital, as between the atoms. Most metals' empty p shells aren't projected on, so their neighbours' counts and shares take in part of that weight.", "These states are calculated without spin–orbit coupling, which would split Hf 5d, Ir 5d and Pt 5d."], "structure": {"cell": {"a": 4.293, "c": 7.105}, "sites": [["Mg", "2a", 0, 0, 0], ["Hf", "2b", 0, 0, 0.5], ["Ir", "2c", 0, 0.5, 0.25], ["Pt", "2d", 0, 0.5, 0.75]], "relaxed_in": "r²SCAN", "starting_structure": "a calculated one from the Alexandria database"}, "values": {"filled_shells": {"Hf 5d": {"electrons_per_atom": 3.1, "centre_eV": -3.51, "lower_mark_eV": -5.8, "upper_mark_eV": -0.8}, "Ir 5d": {"electrons_per_atom": 8.2, "centre_eV": -3.06, "lower_mark_eV": -5.1, "upper_mark_eV": -1.8}, "Pt 5d": {"electrons_per_atom": 9.0, "centre_eV": -4.24, "lower_mark_eV": -5.5, "upper_mark_eV": -2.3}}, "states_at_the_fermi_level_per_eV_per_atom": 0.23, "mean_states_per_eV_per_atom_in_ranges_from_the_fermi_level": {"−1.5 to 0 eV": 0.33, "−0.3 to 0 eV": 0.23, "0 to 0.3 eV": 0.26, "0 to 1.5 eV": 0.5}, "shares_at_the_fermi_level_percent": {"Hf 5d": 37, "Ir 5d": 17, "Pt 5d": 12, "the rest": 34}, "states_at_the_fermi_level_per_eV_per_atom_of_its_element": {"Hf 5d": 0.34, "Ir 5d": 0.16, "Pt 5d": 0.11}}, "ground_state": {"method": "r²SCAN", "program": "our DFT code", "energy_above_hull_meV_per_atom": 23, "magnetic_order": "none"}, "notes_on_the_results": {"notes": ["Within 1.5 eV of the Fermi level the density of states, per eV and atom and averaged over about 0.1 eV, is highest (0.73) at +0.75 eV. Within 1.5 eV of the Fermi level it is lowest (0.22) at −0.15 eV."]}, "run_times": {"this_property": ["Our DFT code, r²SCAN single point with density of states (4 atoms, 10×10×10 k-mesh, 19×19×19 k-mesh for the density of states): 62 s on 4 vCPUs (AMD EPYC)."]}}